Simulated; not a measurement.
{"formula": "CsCdInTe3", "space_group": "C2/c", "property": "a calculation that gave no result", "of": "a U for most anions' p and metals' d shells, and the gap", "method": {"name": "ACBN0, starting from the crystal as relaxed in r²SCAN+rVV10", "program": "The DFT code for the ground state", "in_general": "ACBN0 gives most anions' p shells and most metals' filled or filling d shells a U, from their Hartree–Fock energy, self-consistently in PBEsol without spin–orbit coupling. Its orbitals aren't orthogonalised, which can change gaps by 1 eV. A magnet starts from its ground state's order, and its orbitals' states aren't searched. On 67 crystals, four magnetic, our tests missed measured gaps by 0.5 eV on average, and by up to 2.4. Our own scripts read the gaps from them."}, "notes": ["Its times may leave out other runs that it had begun."], "structure": {"cell": {"a": 12.591, "b": 12.591, "c": 24.51, "beta": 97.37}, "sites": [["Cs", "8f", 0.0814, 0.312, 0.0769], ["Cs", "8f", 0.1679, 0.0628, 0.4232], ["Cd", "4e", 0, 0.4394, 0.25], ["Cd", "4e", 0, 0.9353, 0.25], ["Cd", "8f", 0.2479, 0.3126, 0.75], ["In", "8f", 0.0321, 0.3127, 0.8785], ["In", "8f", 0.2181, 0.0626, 0.6218], ["Te", "8f", 0.0753, 0.1877, 0.5509], ["Te", "8f", 0.097, 0.0727, 0.1792], ["Te", "8f", 0.1179, 0.4482, 0.6791], ["Te", "8f", 0.1324, 0.3021, 0.3208], ["Te", "8f", 0.1532, 0.1771, 0.8209], ["Te", "8f", 0.1746, 0.4376, 0.9492]], "relaxed_in": "r²SCAN+rVV10", "starting_structure": "a measured one from the Crystallography Open Database"}, "notes_on_the_results": {"notes": ["For this cell Octopus would need more memory than a run is given here."]}}